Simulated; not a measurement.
{"formula": "LaCoAsO6", "space_group": "C2", "property": "magnetic ground state among collinear orders", "method": {"name": "r²SCAN+U (U = 2.3 eV on Co)", "program": "dft", "known_error": "On oxides and halides with a U in our tests, it told rightly whether a magnet has a net moment or is an antiferromagnet in 158 of 184, missed measured ordered moments by 0.3 μB on average, and gave an order to 10 of 11 that really have none. Its competing phases and elements may have used one too. Put on one zero, their energies agreed within 0.13 meV per atom in nine of ten, but about one magnetic run in fifty ended in another state."}, "notes": ["The moments are spins alone, and a site's is that within a sphere whose radius is about 0.4 of its atom's shortest bond.", "A label such as O3 counts that element's sites, in the structure's order.", "The crystal's structure is within 0.1 Å of space group P312.", "In our tests on oxides, the gap in r²SCAN with a U missed measured ones by 0.5 eV on average, and was about as often too wide as too narrow.", "With a U, an order of the d orbitals can distort a crystal far more than it really does."], "caution": "Some of these results are doubtful; see the notes after them.", "values": {"magnetic_order": "ferromagnetic", "kind_of_order_is_decided_in_this_method": false, "net_moment_μB_per_formula_unit": 1.0, "magnetisation_T": 0.11, "site_moments_μB": {"Co": 0.91, "O3": 0.04, "O2": -0.04}, "list_of_orders": [{"order": "spins opposed in none of the Co–Co pairs at 4.88 Å and all at 5.23 Å", "energy_meV_per_magnetic_atom": -0.3}, {"order": "spins opposed in all of the Co–Co pairs at 4.88 Å and all at 5.23 Å", "energy_meV_per_magnetic_atom": -0.2}, {"order": "parallel spins", "energy_meV_per_magnetic_atom": 0}, {"order": "spins opposed in half of the Co–Co pairs at 4.88 Å and none at 5.23 Å", "energy_meV_per_magnetic_atom": 0.2}]}, "structure": {"cell": {"a": 4.915, "b": 8.434, "c": 5.231, "beta": 90.72}, "sites": [["La", "2a", 0, 0, 0], ["Co", "2b", 0, 0.6678, 0.5], ["As", "2b", 0, 0.33, 0.5], ["O", "4c", 0.1194, 0.4938, 0.6985], ["O", "4c", 0.1853, 0.1887, 0.7001], ["O", "4c", 0.195, 0.8063, 0.6995]], "relaxed_in": "r²SCAN+U (U = 2.3 eV on Co)", "starting_structure": "a calculated one from the Alexandria database"}, "ground_state": {"method": "r²SCAN+U", "program": "dft", "energy_above_hull_meV_per_atom": 93}, "notes_on_the_results": {"notes": ["By their coarse meshes of k-points, the list's energies can be several meV off.", "The lowest orders that were compared lie within 1 meV per magnetic atom of each other, so in this method the crystal would order only below about 10 K, if at all, unless other pairs of spins couple more strongly.", "The crystal's relaxation began in space group P312 with 9 atoms in the primitive cell, and didn't keep that symmetry.", "The magnetic order is undecided, since the lowest states are too close to rank with confidence. One of them has opposed spins and no net moment, and the values are for another.", "No state is clearly lower than this one, of those found from 12 collinear starts. The list's distances and energies, per Co, are from rougher runs with fewer k-points, on the structure relaxed from parallel spins. With the full k-points, and relaxed only where that promised a gain, the best other state lies 0.3 meV per Co lower. That is so slight that parallel spins are shown by convention. The gap depends on the order: in r²SCAN+U and on the same k-points, another state, with opposed spins and no net moment, has a gap that is 0.12 eV wider. The list leaves out further states, from +0.2 up.", "The electrons with a U may settle in several states, and this is the lowest that a search found in this cell. The orbitals with a U have less symmetry than the starting structure, and the atoms were free to follow. A run that starts from free atoms' orbitals, with high parallel spins, ends instead in another insulating state with moments of 3.2 μB. That lies 165 meV per atom above the lowest state that a search of the orbitals finds, with both on a starting guess that a learned potential had relaxed and DFT hadn't."]}}